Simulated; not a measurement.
{"material": "amorphous Si₇₁Ba₁₉P₁₀ oxide", "nominal_atomic_percent": {"Ba": 6.64, "O": 65.03, "P": 3.5, "Si": 24.83}, "how_its_cells_were_made": "The learned potential PET-MAD-S 1.6 cooled 6 melts of about 101 atoms (starting temperature 3800 to 4500 K) at 83 to 99 K/ps, with its pressure corrected to DFT's, to 45% of their starting temperature, and then to 300 K in a few ps. VASP, in r²SCAN+rVV10 without spin, then relaxed each glass's atoms and volume at 0 K. Springs kept the hot anions from pairing. So fast a quench leaves more disorder than a real glass has, and the composition may really crystallise or unmix.", "cell": "Number 1 of 6. One cell's values scatter about the glass's.", "atoms_in_the_cell": {"Ba": 7, "O": 67, "P": 4, "Si": 25}, "structure": {"method": "A learned potential's quench, last relaxed in r²SCAN+rVV10 by our DFT code.", "cubic_cell_side_angstrom": 11.418, "positions_angstrom": {"Ba": [[0.07, 6.75, 5.17], [9.93, 8.16, 0.86], [6.26, 2.58, 1.02], [2.68, 2.65, 2.96], [7.04, 8.94, 6.26], [5.68, 9.82, 2.6], [11.28, 10.49, 7.91]], "O": [[8.76, 2.26, 10.15], [2.27, 9.33, 7.35], [5.53, 4.64, 9.86], [5.43, 3.7, 5.35], [8.21, 0.92, 3.1], [7.48, 8.9, 0.84], [10.61, 2.29, 3.15], [1.43, 3.15, 7.35], [0.06, 7.68, 7.74], [0.31, 9.9, 0.54], [3.52, 6.39, 3.46], [8.94, 11.04, 10.1], [6.59, 0.31, 10.66], [2.01, 8.55, 4.14], [3.78, 9.85, 9.32], [5.56, 6.27, 6.03], [4.59, 8.62, 4.62], [3.92, 5.61, 7.95], [9.21, 11.04, 5.16], [4.53, 8.1, 7.67], [11.12, 1.39, 6.98], [2.94, 11.0, 5.04], [10.38, 5.12, 1.18], [5.01, 8.77, 11.32], [2.96, 6.88, 5.87], [1.62, 0.87, 0.73], [7.02, 9.4, 9.69], [9.51, 6.36, 7.13], [1.45, 1.94, 5.15], [8.01, 4.7, 10.48], [7.21, 8.0, 3.75], [8.33, 3.51, 1.76], [10.45, 11.11, 2.86], [7.3, 11.3, 8.15], [6.58, 5.36, 3.73], [9.27, 8.8, 7.69], [6.65, 10.8, 4.65], [4.51, 10.46, 7.06], [0.38, 10.44, 4.99], [1.89, 10.73, 2.71], [1.98, 1.94, 9.74], [10.97, 3.5, 5.61], [3.84, 3.11, 8.53], [8.93, 3.94, 8.13], [0.88, 5.96, 11.24], [6.63, 6.96, 10.57], [2.67, 7.75, 10.28], [5.28, 1.85, 3.37], [2.72, 0.85, 7.5], [4.68, 1.39, 5.9], [9.54, 1.1, 0.92], [3.2, 6.57, 0.98], [7.19, 5.92, 8.26], [0.91, 4.38, 3.52], [5.61, 6.81, 1.92], [8.26, 6.23, 2.02], [9.74, 7.15, 9.59], [2.99, 5.01, 10.24], [4.37, 4.35, 1.84], [0.79, 3.25, 0.35], [10.59, 4.22, 10.1], [2.93, 10.04, 0.42], [11.11, 1.11, 10.31], [10.18, 8.67, 3.97], [7.75, 4.84, 5.95], [7.27, 1.8, 5.31], [9.74, 4.75, 3.67]], "P": [[3.66, 9.41, 7.83], [7.34, 10.97, 9.6], [10.03, 7.55, 8.17], [0.52, 2.39, 6.24]], "Si": [[3.67, 0.26, 6.3], [5.71, 2.14, 4.88], [1.55, 10.66, 1.09], [6.95, 6.72, 2.89], [9.07, 4.81, 2.16], [3.38, 7.66, 4.44], [4.08, 4.57, 9.15], [4.22, 6.68, 6.84], [7.83, 0.42, 4.63], [2.44, 6.32, 11.03], [6.6, 8.52, 11.02], [10.97, 3.69, 3.93], [8.36, 5.23, 7.36], [4.24, 5.92, 2.06], [9.55, 0.98, 10.75], [1.8, 10.18, 4.24], [6.85, 5.61, 9.81], [3.55, 9.05, 10.74], [11.38, 4.64, 0.03], [0.99, 1.81, 10.99], [9.1, 3.77, 9.72], [10.33, 10.22, 4.23], [6.31, 5.03, 5.26], [9.7, 1.09, 2.51], [2.49, 2.27, 8.25]]}}, "density": {"method": "The volume that VASP's r²SCAN+rVV10 gave after the learned potential's quench.", "known_error": "It was 4% from the measured density (root mean square) in 45 oxide glasses and dense films.", "g_per_cm3": 3.19}, "thermal_conductivity": {"method": "Calculated by the harmonic theory of Allen and Feldman, in r²SCAN+rVV10 without spin, by our plane-wave PAW DFT code. That relaxed the cell's atoms again at its volume, to 0.003 eV/Å, and found its force constants by perturbation theory, at 500 eV and Γ. They were interpolated to 4×4×4 wavevectors, with the long-ranged forces of the Born charges. A mode's diffusivity sums its couplings to the others by the heat flux, and we gave that sum's delta function a Gaussian's standard deviation of 1.4 meV, which is four spacings of the lower half of the modes. The modes have Bose–Einstein statistics, and the structure is frozen at every temperature. Anharmonicity, the long free paths of sound waves, any electrons' heat and a film's interfaces are left out.", "known_error": "It usually reads low, and it failed its check on films. For about 55 bulk oxide glasses at room temperature, it gave a median 0.8 of the measured value, and 0.65 to 1.1 for eight in ten. About a quarter of those were measured as diffusivities, which we multiplied by our own heat capacities. For 19 oxide and nitride films the median was 0.8 too, but that range was 0.5 to 1.6, and it predicted the changes between one laboratory's films no better than assuming none. In–Zn and In–Ga–Zn oxides read 0.45 to 0.75, and no oxide of Hf or Zr could be checked. Other temperatures are nearly unchecked, and the cold values can be much lower still, as Si₃N₄'s was at 100 K.", "at_300_k_w_per_m_k": 0.764, "along_x_y_and_z_at_300_k_w_per_m_k": [0.745, 0.791, 0.756], "by_temperature_w_per_m_k": {"100 K": 0.398, "150 K": 0.539, "200 K": 0.638, "250 K": 0.709, "300 K": 0.764, "400 K": 0.839, "500 K": 0.887, "600 K": 0.918}}, "dielectric_response": {"method": "Perturbation theory in r²SCAN+rVV10 by our DFT code, on a shifted 2×2×2 mesh, with the ions' part from the harmonic modes at Γ. One soft mode can dominate that part in a cell.", "known_error": "These weren't themselves checked against measurements. In 356 oxide cells both constants were a median 2% above those of a method in VASP, whose static constant erred by about 25% against measured oxides. That one was 1.6 to 1.8 times too high for five of nine films with much La or Zr, and only 0.4 to 0.6 of the four highest measured constants, those of Nb₂O₅, SrTa₂O₆, LaLuO₃ and a bismuth borate.", "electronic_dielectric_constant": 2.49, "static_dielectric_constant": 8.01, "mean_born_charges_e": {"Ba": 2.62, "O": -1.69, "P": 3.3, "Si": 3.25}}, "run_times": ["r²SCAN+rVV10 relaxation, perturbation theory with a field and Allen–Feldman sums in our DFT code (103 atoms): 532 s on 16 vCPUs (AMD EPYC)."]}